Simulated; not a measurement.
{"formula": "MgH4C4O6", "space_group": "C2/c", "property": "Seebeck coefficient against doping and temperature", "of": {"carriers": "electrons"}, "method": {"name": "Boltzmann equation at a constant relaxation time, on HSE06's bands with spin–orbit coupling, as our own script fitted them to its levels and r²SCAN's", "program": "The DFT code and BoltzTraP2 26.3.1", "known_error": "In our only tests with gaps over 1 eV in r²SCAN, on three oxides and TiCoSb, whose gaps reach 2.2 eV, it fell short of all 14 measured coefficients, typically by a third. Our checks add no k-points between the lines that a note describes, so a value can occasionally be off by several times what they show, above all where many bands cross near an edge, as in a supercell."}, "notes": ["Each mass is that of one parabolic band with as many electrons and the same conductivity or Seebeck coefficient.", "The values without an axis are for grains of all orientations side by side. In so low a symmetry the axes are the conductivity's principal ones, which are found anew at each doping and temperature.", "While one sign of carrier conducts, the coefficient depends on how the relaxation time changes with energy, and not on its length. The second set of values has scattering in proportion to the density of states, which in doped crystals missed measurements by more, nearly always falling short, and sometimes had the wrong sign.", "Doping only moves the Fermi level in the static crystal's bands, which is crude at 10²¹ per cm³. Phonon drag and polarons are left out, and whether the crystal can be so doped or so heated isn't calculated.", "The remaining notes are on the crystal's structure and ground state.", "The gap in r²SCAN is typically 20 to 30% too narrow, by our tests."], "caution": "Some of these results are doubtful; see the notes after them.", "values": {"net_doping_per_cm3": [1e+18, 1e+19, 1e+20, 1e+21], "seebeck_coefficient_microvolt_per_K": {"300 K": [-724, -525, -327, -132], "600 K": [-773, -574, -376, -176], "900 K": [-796, -598, -399, -198]}, "seebeck_coefficient_with_scattering_by_density_of_states_microvolt_per_K": {"300 K": [-701, -502, -305, -118], "600 K": [-762, -564, -365, -168], "900 K": [-791, -592, -394, -195]}, "seebeck_coefficient_by_axis_microvolt_per_K": {"best conducting": {"300 K": [-723, -525, -327, -131], "600 K": [-771, -572, -374, -173], "900 K": [-795, -596, -398, -197]}, "second": {"300 K": [-709, -510, -313, -120], "600 K": [-761, -562, -364, -164], "900 K": [-787, -589, -390, -190]}, "third": {"300 K": [-766, -568, -369, -168], "600 K": [-805, -606, -407, -204], "900 K": [-817, -618, -419, -216]}}, "conductivity_over_relaxation_time_1e18_per_ohm_m_s": {"300 K": [0.0081, 0.081, 0.81, 7.5], "600 K": [0.0064, 0.064, 0.64, 5.9], "900 K": [0.0052, 0.052, 0.51, 4.8]}, "conductivity_over_relaxation_time_by_axis_1e18_per_ohm_m_s": {"best conducting": {"300 K": [0.014, 0.14, 1.4, 13], "600 K": [0.011, 0.11, 1.1, 10], "900 K": [0.0089, 0.089, 0.89, 8.2]}, "second": {"300 K": [0.0075, 0.075, 0.73, 6.3], "600 K": [0.0053, 0.053, 0.52, 4.6], "900 K": [0.004, 0.04, 0.4, 3.6]}, "third": {"300 K": [0.0026, 0.026, 0.26, 2.9], "600 K": [0.0028, 0.028, 0.28, 2.8], "900 K": [0.0025, 0.025, 0.25, 2.5]}}, "fermi_level_above_the_conduction_band_bottom_eV": {"300 K": [-0.16, -0.1, -0.04, 0.04], "600 K": [-0.37, -0.25, -0.13, 0.0], "900 K": [-0.59, -0.42, -0.24, -0.04]}, "conductivity_mass_in_electron_masses": {"300 K": [3.5, 3.5, 3.5, 3.8], "600 K": [4.4, 4.4, 4.4, 4.8], "900 K": [5.4, 5.5, 5.5, 5.9]}, "seebeck_mass_in_electron_masses": {"300 K": [5.9, 5.9, 5.9, 5.1], "600 K": [4.4, 4.4, 4.3, 3.9], "900 K": [3.5, 3.5, 3.4, 3.2]}, "highest_power_factor_over_relaxation_time_1e10_W_per_m_K2_s": {"300 K": 14, "600 K": 18, "900 K": 19}, "doping_at_that_power_factor_per_cm3": {"300 K": 6e+20, "600 K": 8e+20, "900 K": 1e+21}, "seebeck_coefficient_at_that_power_factor_microvolt_per_K": {"300 K": -177, "600 K": -193, "900 K": -198}, "gap_of_these_bands_eV": 6.04}, "structure": {"cell": {"a": 6.774, "b": 9.36, "c": 9.437, "beta": 108.1}, "sites": [["Mg", "4e", 0, 0.1434, 0.25], ["H", "8f", 0.0956, 0.1609, 0.5556], ["H", "8f", 0.0722, 0.3534, 0.9248], ["C", "8f", 0.1538, 0.283, 0.0166], ["C", "8f", 0.2271, 0.3695, 0.1608], ["O", "8f", 0.0215, 0.1733, 0.0372], ["O", "8f", 0.2123, 0.0061, 0.8457], ["O", "8f", 0.2242, 0.3047, 0.2782]], "relaxed_in": "r²SCAN", "starting_structure": "a measured one from the Crystallography Open Database"}, "ground_state": {"method": "r²SCAN", "program": "dft", "energy_above_hull_meV_per_atom": 137, "magnetic_order": "none"}, "notes_on_the_results": {"notes": ["The bands are r²SCAN's, corrected by a fit to HSE06's own levels at 36 k-points. Near the edges the fit misses a point that is left out of it by about 2 meV, on average.", "The bands have a gap of 6.04 eV, against a gap of 4.73 eV in r²SCAN with spin–orbit coupling.", "Within 0.3 eV of their bottom, the conduction bands have minima at Γ (one valley) and at the zone-boundary point k = (0, 0, 0.5) (one valley, 0.19 eV higher). Here k is in the reciprocal axes of the conventional cell. Valleys with a barrier of under 15 meV between them count as one. Where two bands cross, the interpolation can make the crossing look like a valley.", "The sums count the calculated bands' states within 1.2 eV of the band edges, with BoltzTraP2's limit on the Fermi function's argument (fd._FD_XMAX) set to 60. For the second set, our script finds the mean squared velocity at each energy in bins of 0.005 meV, on up to eight randomly shifted k-meshes.", "BoltzTraP2 interpolated the bands from 1,606 k-points that symmetry leaves distinct, and misses further points near the edges by about 1 meV. The crystal's lattice planes lie up to 9.0 Å apart, so each k-point near a band edge was put on a line of 16 across the zone, at right angles to those planes. As a check, the sums were repeated with lines of half as many, and with a Fourier series that is smoother from one line to the next, each time with other random shifts. That changes the given tables of Seebeck coefficients and conductivities by 2% or less, with a coefficient's size taken as at least 86 μV/K and at most 500.", "The highest power factor is sought among the dopings of 10¹⁷ to 10²¹ per cm³ that give the coefficient the carriers' own sign, and leave the Fermi level within 0.5 eV of the gap. At 900 K it is still rising at one of those limits."]}, "run_times": {"this_property": ["r²SCAN+SOC single point with band energies, 4 runs (30 atoms, 45 k-points): from 15 s (bands at 6 k-points) to 32 s (bands at 65 k-points) on 16 vCPUs (AMD EPYC), summing to 99 s.", "Gaussian-process model of a hybrid's correction to the bands, 3 runs: 1 s each on 4 vCPUs (Intel Xeon), summing to 3 s.", "HSE06+SOC single point with band energies, 2 runs (30 atoms, 12 k-points, light settings): 2.0 min (bands at 18 k-points) and 2.4 min (bands at 12 k-points) on 16 vCPUs (AMD EPYC).", "r²SCAN+SOC single point with band energies, 14 runs (30 atoms, 45 k-points): from 60 s to 2.1 min (both of those: bands at 107 k-points) on 16 vCPUs (Intel Xeon), summing to 23 min.", "BoltzTraP2, band interpolation and Boltzmann transport, 3 runs (30 atoms, 11 bands): from 24 s (806 irreducible k-points) to 35 s (1,606 irreducible k-points) on 4 vCPUs (AMD EPYC), summing to 91 s.", "BoltzTraP2, band interpolation and search for valleys (30 atoms, 11 bands, 113 irreducible k-points): 3 s on 4 vCPUs (AMD EPYC).", "Together these used 7.7 vCPU-hours."]}}